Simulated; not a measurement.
{"formula": "La3Au2In", "space_group": "P4/mmm", "property": "optical response and colour of a metal", "method": {"name": "r²SCAN", "program": "dft", "known_error": "In our tests on 21 metals, its reflectance near 633 nm missed the measured one by 4 percentage points in the median, but by 19 to 28 in copper, TiN and AuAl₂, and in an earlier test by 38 in VN."}, "notes": ["The spectrum is that of independent particles, without local fields or spin–orbit coupling. The free electrons' damping isn't calculated, but taken as 0.1 eV. The transitions between bands are smeared by 0.1 eV, and their lifetimes, which would smooth peaks and dips, are left out.", "A reflectance is a flat surface's at normal incidence, and the colour is that of its mirror reflection in daylight. They and ε are means over polarisations. The film is free-standing and has that mean ε, and the sunlight is AM1.5G. The sphere is far smaller than the wavelength, and a value for a range is a mean over photon energy.", "r²SCAN puts the filled d bands of Au too high, so any transitions from them begin too low, in a true metal by some tenths of an eV. r²SCAN misplaces the f levels of La, so the transitions from or to them are unreliable.", "The lowest plasmon is taken as the first energy at which ε₁ rises through zero with an ε₂ under 2, or under 5 if that zero is sharp. The strongest peak of energy loss can lie far higher. Over 8 eV ε₁ often grazes zero, so the plasmon can be many eV wide, and another zero could have counted. Its energy hasn't been tested against measurement."], "structure": {"cell": {"a": 3.783, "c": 11.804}, "sites": [["La", "1a", 0, 0, 0], ["La", "2g", 0, 0, 0.3175], ["Au", "2h", 0.5, 0.5, 0.159], ["In", "1d", 0.5, 0.5, 0.5]], "relaxed_in": "r²SCAN", "starting_structure": "a calculated one from the Alexandria database"}, "values": {"unscreened_plasma_energy_of_free_electrons_eV": 4.06, "least_unscreened_plasma_energy_over_polarisations_eV": 4.0, "polarisation_of_plasmon_and_onset": "none, as they are those of the mean ε", "lowest_plasmon_eV": 11.57, "interband_onset_eV": null, "reflectance_percent": {"450 nm": 52, "550 nm": 61, "633 nm": 61, "650 nm": 60}, "permittivity_at_633_nm": {"ε1": -6.8, "ε2": 20}, "interband_ε2": {"0.5 eV": 64, "0.75 eV": 38, "1 eV": 36, "1.25 eV": 28, "1.5 eV": 22, "2 eV": 19, "3 eV": 7.1, "5 eV": 7.8}, "plasmonic_quality_−ε1/ε2_at_633_nm": 0.33, "colour_CIELAB": {"L*": 83, "a*": -3, "b*": 7, "C*": 8}, "sunlight_absorbed_by_an_opaque_piece_percent": 38, "daylight_through_a_10_nm_film_percent": 28, "width_of_hyperbolic_range_eV": 0.0, "absorption_of_a_small_sphere_in_water_um2_per_um3": {"400 to 700 nm": 25, "700 to 1350 nm": 5.6}, "mean_interband_ε2_from_800_to_2500_nm": 36}, "ground_state": {"method": "r²SCAN", "program": "dft", "energy_above_hull_meV_per_atom": 50, "magnetic_order": "none"}, "notes_on_the_results": {"notes": ["The free electrons' plasma energy is 4.06 eV (4.0 across c and 4.2 along c). The mean ε₁ first rises through zero at 3.48 eV, but with an ε₂ of 6.0 that is too damped to count as a plasmon. The lowest zero that is sharp, or has little loss, is the plasmon at 11.57 eV.", "Up to 8 eV, the mean ε₂ of the transitions between bands has a local peak of 8.2 at 4.8 eV. It is already over 1 at 0.3 eV, the lowest energy that is looked at, so no onset is given. A clear window, in which it stays under 1 just above the plasmon, is looked for only where the plasmon lies under 5 eV.", "Between 0.5 and 5 eV, a small sphere of it in water absorbs with its most prominent peak at 3.24 eV, where its cross-section for each volume is 55 μm² per μm³ and ε is −1.6 + 5.3i. The sphere's plasmon needs ε₁ near −3.5 and a small ε₂.", "From 5.27 eV to 5.72 eV, ε₁ is negative for one polarisation and positive for another, and that is the widest of several such stretches. But to count as hyperbolic it has to be larger in size than ε₂ in both, and no such range is 0.05 eV wide. Within that stretch it comes nearest at 5.66 eV, where ε is −0.55 + 7.5i across c and 0.52 + 7.7i along c."]}, "run_times": {"this_property": ["r²SCAN single point with independent-particle optics (6 atoms, 384 k-points, 192-point k-mesh for the optics, 128 bands, k·p interpolation between the k-points): 75 s on 4 vCPUs (AMD EPYC)."]}}